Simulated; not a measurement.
{"formula": "Y4Mg3Rh2", "space_group": "P2/m", "property": "optical response and colour of a metal", "method": {"name": "r²SCAN", "program": "dft", "known_error": "In our tests on 21 metals, its reflectance near 633 nm missed the measured one by 4 percentage points in the median, but by 19 to 28 in copper, TiN and AuAl₂, and in an earlier test by 38 in VN."}, "notes": ["The spectrum is that of independent particles, without local fields or spin–orbit coupling. The free electrons' damping isn't calculated, but taken as 0.1 eV. The transitions between bands are smeared by 0.1 eV, and their lifetimes, which would smooth peaks and dips, are left out.", "A reflectance is a flat surface's at normal incidence, and the colour is that of its mirror reflection in daylight. They and ε are means over polarisations. The film is free-standing and has that mean ε, and the sunlight is AM1.5G. The sphere is far smaller than the wavelength, and a value for a range is a mean over photon energy.", "The lowest plasmon is taken as the first energy at which ε₁ rises through zero with an ε₂ under 2, or under 5 if that zero is sharp. The strongest peak of energy loss can lie far higher. Over 8 eV ε₁ often grazes zero, so the plasmon can be many eV wide, and another zero could have counted. Its energy hasn't been tested against measurement."], "values": {"unscreened_plasma_energy_of_free_electrons_eV": 3.14, "least_unscreened_plasma_energy_over_polarisations_eV": 2.84, "polarisation_of_plasmon_and_onset": "in the direction in which the crystal conducts best", "lowest_plasmon_eV": 12.05, "interband_onset_eV": null, "reflectance_percent": {"450 nm": 51, "550 nm": 57, "633 nm": 58, "650 nm": 58}, "permittivity_at_633_nm": {"ε1": -5.5, "ε2": 16}, "interband_ε2": {"0.5 eV": 80, "0.75 eV": 47, "1 eV": 30, "1.25 eV": 24, "1.5 eV": 22, "2 eV": 16, "3 eV": 8.6, "5 eV": 5.2}, "plasmonic_quality_−ε1/ε2_at_633_nm": 0.34, "colour_CIELAB": {"L*": 80, "a*": 0, "b*": 6, "C*": 6}, "sunlight_absorbed_by_an_opaque_piece_percent": 40, "daylight_through_a_10_nm_film_percent": 31, "width_of_hyperbolic_range_eV": 0.0, "absorption_of_a_small_sphere_in_water_um2_per_um3": {"400 to 700 nm": 23, "700 to 1350 nm": 6.1}, "mean_interband_ε2_from_800_to_2500_nm": 37}, "structure": {"cell": {"a": 7.589, "b": 3.721, "c": 8.293, "beta": 107.03}, "sites": [["Y", "2m", 0.0798, 0, 0.7185], ["Y", "2m", 0.3964, 0, 0.1703], ["Mg", "1b", 0, 0.5, 0], ["Mg", "2n", 0.3001, 0.5, 0.51], ["Rh", "2n", 0.3274, 0.5, 0.8773]], "relaxed_in": "r²SCAN", "starting_structure": "a calculated one, made by putting other elements into a structure from the Materials Project or the Crystallography Open Database and relaxing it with the learned potential PET-OMat"}, "ground_state": {"method": "r²SCAN", "program": "dft", "energy_above_hull_meV_per_atom": 21, "magnetic_order": "none"}, "notes_on_the_results": {"notes": ["The free electrons' plasma energy is 3.14 eV (3.5 along b, 3.1 at 48° from a and 2.8 at 31° from c). The plasmon is given for light polarised in the direction in which the crystal conducts best. With the transitions between bands, the lowest plasmon lies at 12.05 eV, where that polarisation's ε₁ rises through zero and ε₂, with the free electrons' part, is 0.56.", "For light polarised in the direction in which the crystal conducts best, the ε₂ of the transitions between bands is already over 1 at 0.3 eV, the lowest energy that is looked at, so no onset is given. A clear window, in which it stays under 1 just above the plasmon, is looked for only where the plasmon lies under 5 eV.", "At 633 nm, depending on the polarisation, the reflectance runs from 57 to 59%, a contrast of 3 points by the unrounded values.", "The absorption of a small sphere of it in water has no strong, clear peak between 0.5 and 5 eV, but rises to 86 μm² per μm³ by 5 eV. The sphere's plasmon needs ε₁ near −3.5 and a small ε₂."]}, "run_times": {"this_property": ["r²SCAN single point with independent-particle optics (9 atoms, 280 k-points, 140-point k-mesh for the optics, 149 bands, k·p interpolation between the k-points): 89 s on 4 vCPUs (AMD EPYC)."]}}